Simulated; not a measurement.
{"formula": "Cs2AgInCl6", "space_group": "Fm-3m", "property": "relaxed structure and ground state", "method": {"name": "optB86b-vdW", "program": "VASP 6.6.1", "in_general": "The crystal is relaxed with density functional theory in VASP, a plane-wave PAW code, using optB86b-vdW, a nonlocal van der Waals functional, with spin. DFT starts from a learned potential's guess (PET-MAD or PET-OMat) where that lies near the starting structure, and from the starting structure too where the guess goes far. A few collinear magnetic orders are tried wherever a moment survives, and the relaxation keeps the starting symmetry unless such an order lowers it. All this is at 0 K, for perfectly ordered crystals, without zero-point energy, spin–orbit coupling or a Hubbard U. VASP gives the energies, forces and stresses, and our own optimiser moves the atoms and the cell, with the stress corrected for the finite cutoff."}, "structure": {"cell": {"a": 10.46}, "sites": [["Cs", "8c", 0.25, 0.25, 0.25], ["Ag", "4a", 0, 0, 0], ["In", "4b", 0.5, 0.5, 0.5], ["Cl", "24e", 0.2568, 0, 0]], "relaxed_in": "optB86b-vdW", "starting_structure": "a measured one from the Crystallography Open Database", "before_relaxation": {"space_group": "Fm-3m", "cell": {"a": 10.469}, "sites": [["Cs", "8c", 0.25, 0.25, 0.25], ["Ag", "4a", 0, 0, 0], ["In", "4b", 0.5, 0.5, 0.5], ["Cl", "24e", 0.2602, 0, 0]]}}, "values": {"volume_Å3_per_atom": 28.61, "density_g_per_cm3": 4.07, "formation_energy_eV_per_atom": -1.603, "band_gap_eV": 0.89, "least_direct_gap_eV": 0.89, "magnetic_order": "none"}, "measured": ["Measured at 213 K: a = 10.469 Å (Tran et al., Materials Horizons, 2017; COD 1546186). The relaxed volume is 0.3% smaller. In the measured cell, the relaxed fractional coordinates put every atom within 0.04 Å of its measured place."], "notes_on_the_results": {"notes": ["Relaxed Cs₂AgInCl₆: space group Fm-3m, 10 atoms in the primitive cell, 28.61 Å³ per atom, 4.07 g/cm³", "Neighbours: Cs has 12 Cl at 3.70 Å [CsCl₁₂ cuboctahedron]. Ag has 6 Cl at 2.69 Å [AgCl₆ octahedron]. In has 6 Cl at 2.54 Å [InCl₆ octahedron]. Cl has 1 In at 2.54 Å, 1 Ag at 2.69 Å (In–Cl–Ag 180°) and 4 Cs at 3.70 Å.", "Formation energy: −1.603 eV per atom, from bcc Cs (space group Im-3m), fcc Ag (space group Fm-3m), tetragonal In (space group I4/mmm) and Cl₂ molecules.", "Magnetism: no moments survive from a start with parallel spins.", "Band gap (optB86b-vdW): 0.89 eV, direct, at Γ."]}, "run_times": {"this_calculation": ["VASP, optB86b-vdW single point, 2 runs (10 atoms): 36 s (16 k-points, spin-polarised, light settings) and 40 s (4×4×4 k-mesh) on 16 vCPUs (AMD EPYC).", "The learned potential PET-OMat, finite-difference Hessian to precondition DFT's relaxation, 2 runs (10 atoms): 9 to 10 s each on 4 vCPUs (Intel Xeon).", "VASP, optB86b-vdW relaxation, 2 runs (10 atoms, 3 steps): 77 s (16 k-points) and 2.4 min (4×4×4 k-mesh) on 16 vCPUs (AMD EPYC).", "VASP, optB86b-vdW single point with band energies (10 atoms, 4×4×4 k-mesh, bands at 34 k-points): 85 s on 16 vCPUs (AMD EPYC).", "Together these used 1.7 vCPU-hours."]}}